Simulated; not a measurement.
{"material": "amorphous Zr₅₃Ta₄₇ oxide", "family": "optical oxide films and glasses", "design": {"base": "Zr", "second": "Ta", "second_percent": 47, "third": null, "third_percent": 0, "fourth": null, "fourth_percent": 0}, "nominal_atomic_percent": {"O": 69.09, "Ta": 14.53, "Zr": 16.38}, "method": "The learned potential PET-MAD-S 1.6 cooled 6 melts of about 97 atoms (starting temperature 4000 to 4300 K) at 88 to 95 K/ps, with its pressure corrected to DFT's, to 45% of their starting temperature, and then to 300 K in a few ps. r²SCAN+rVV10 then relaxed each glass's atoms and volume at 0 K. Springs kept the hot anions from pairing. So fast a quench leaves more disorder than a real glass has, and the composition may really crystallise or unmix. VASP then calculated the cells in r²SCAN+rVV10 at one k-point, without spin. A cell counts as relaxed if no force is over 0.15 eV/Å. A learned potential proposes how the ions follow a strain or a field, and directions in which it slides are pinned. That can leave one cell's modulus a fifth too high. The moduli are Voigt's averages, an upper bound. Neighbours are counted within 1.32 times the cation's usual distance to its three nearest anions, and their means are over the cations. The mean bond length averages each kind of bond's median. The formation energy is from the elements' crystals and molecules, whose runs had their own cutoff and k-meshes, with no correction. The electrons' responses are plain r²SCAN's. The spectrum is of independent electrons on a finer mesh, with the empty bands raised by HSE06's shift. Tauc's line is fitted where α is 30,000 to 200,000 per cm, and no gap is given where it ends well below the cells' lowest transitions. The index is at 633 nm, from ε∞ in a finite field, with that spectrum's dispersion.", "check_against_measurements": {"summary": "Against measurements on dense films and bulk glasses of oxides and oxynitrides, this method's mean error, and its root-mean-square error in a change, were: density 1% low and 5% (45 cases); Young's modulus 18% low and 21% (29 cases); index 1% high and 3% (34 cases); dielectric constant κ 3% low and 37% (76 cases); Tauc gap 13% low and 23% (31 cases, and 1 with no value). Over amorphous materials of all sorts, they were 1% high and 2% for 50 bond lengths, and 1% high and 13% for 53 coordination numbers. No formation energy or thermal conductivity was compared.", "properties": {"density": {"bar": "met", "least_change_taken_as_resolved": "12%"}, "Young's modulus": {"bar": "missed, with an error in a change of 21% (23% among films), against a bar of 11% and 64% for predicting no change", "least_change_taken_as_resolved": "26%"}, "refractive index": {"bar": "missed, with an error in a change of 4.1% among films, against a bar of 3.5% and 19% for predicting no change", "least_change_taken_as_resolved": "7%"}, "dielectric constant κ": {"bar": "missed, with an error in a change of 37% (45% among films), against a bar of 15% and 90% for predicting no change", "least_change_taken_as_resolved": "57%"}, "Tauc gap": {"bar": "missed, with an error in a change of 23%, against a bar of 9% and 39% for predicting no change", "least_change_taken_as_resolved": "26%"}, "mean bond length": {"bar": "missed, with an error in a change of 2.7% among films, against a bar of 2% and 22% for predicting no change", "least_change_taken_as_resolved": "4%"}, "mean coordination number": {"bar": "missed, with an error in a change of 13% (15% among films), against a bar of 10% and 69% for predicting no change", "least_change_taken_as_resolved": "17%"}}}, "known_limit": "In the comparison with measurements, five of nine films with much La or Zr had a calculated κ of 1.6 to 1.8 times the measured one, though two of LaLuO₃ had a third too little. So a rise in κ that comes from adding either may not be real.", "density_g_per_cm3": {"mean": 6.706, "standard_error": 0.069, "cells": 6}, "youngs_modulus_gpa": {"mean": 109.633, "standard_error": 5.775, "cells": 6}, "refractive_index": {"mean": 2.168, "standard_error": 0.013, "cells": 4}, "static_dielectric_constant": {"mean": 22.235, "standard_error": 1.11, "cells": 4}, "tauc_gap_ev": {"mean": 4.877, "standard_error": 0.035, "cells": 4}, "mean_coordination": {"mean": 6.117, "standard_error": 0.078, "cells": 6}, "mean_bond_length_angstrom": {"mean": 2.062, "standard_error": 0.007, "cells": 6}, "formation_energy_ev_per_atom": {"mean": -3.343, "standard_error": 0.005, "cells": 6}, "reuss_lower_bound_on_youngs_modulus_gpa": 95.047, "neighbours": {"O": {"Ta": {"number": 1.224, "median_distance_angstrom": 1.982}, "Zr": {"number": 1.515, "median_distance_angstrom": 2.127}}, "Ta": {"O": {"number": 5.857, "median_distance_angstrom": 1.982}}, "Zr": {"O": {"number": 6.344, "median_distance_angstrom": 2.127}}}, "spectrum": {"note": "Near and below the gap it includes the defect states that so fast a quench leaves.", "photon_energy_ev": [3.9, 4.4, 4.9, 5.4, 5.9, 6.4, 6.9, 7.4, 7.9], "epsilon_2": [0.0, 0.0, 0.049, 0.767, 2.529, 4.468, 5.753, 5.965, 5.662]}, "notes_on_the_results": {"remarks": ["HSE06's highest filled and lowest empty levels at Γ, which may be a defect's, lie 4.96, 4.84, 4.92, 4.78 eV apart in the cells. It puts the six levels on each side of the gap 1.08 eV further apart, on average, than r²SCAN does.", "Tauc's line is fitted to the cells' mean r²SCAN spectrum of independent electrons, raised by that much, where α is 30,000 to 200,000 cm⁻¹. α first reaches 10,000 cm⁻¹ at 5.00 eV and 100,000 cm⁻¹ at 5.50 eV.", "The cells' own indices are 2.129, 2.178, 2.180, 2.184, and those cells' mean density is 6.788 g/cm³."]}, "run_times": ["melt and quench on the learned potential PET-MAD-S 1.6 (with VASP's single points, to correct its pressure), 6 runs (97 atoms): 6,082 to 6,487 s each on 4 vCPUs (AMD EPYC, Intel Xeon).", "r²SCAN+rVV10 relaxation in VASP, 6 runs (97 atoms): 299 to 1,102 s each on 16 vCPUs (AMD EPYC, Intel Xeon).", "r²SCAN response to a field in VASP, 4 runs (97 atoms): 946 to 2,533 s each on 16 vCPUs (AMD EPYC, Intel Xeon).", "r²SCAN+rVV10 force constants in VASP, 4 runs (97 atoms): 512 to 676 s each on 16 vCPUs (AMD EPYC).", "r²SCAN+rVV10 elastic constants in VASP, 6 runs (97 atoms): 746 to 2,002 s each on 16 vCPUs (AMD EPYC, Intel Xeon).", "HSE06 levels in VASP, 4 runs (97 atoms): 162 to 438 s each on 16 vCPUs (AMD EPYC, Intel Xeon).", "r²SCAN optical spectrum in VASP, 4 runs (97 atoms): 579 to 1,403 s each on 16 vCPUs (AMD EPYC, Intel Xeon)."]}